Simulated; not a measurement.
{"formula": "Ti2MoSn", "space_group": "Cmcm", "property": "relaxed structure and formation energy", "method": {"name": "r²SCAN", "program": "our DFT code", "known_error": "On alloys and other crystals with few anions or none in our tests, it missed measured formation enthalpies by 0.05 eV per atom and volumes by 1.5% on average. Its competing phases and elements may have used any of our builds. Put on one zero, their energies agreed within 0.13 meV per atom in nine of ten, but about one magnetic run in fifty ended in another state."}, "notes": ["A learned potential took the relaxation's first steps, and DFT finished it. No distortion of lower symmetry was looked for, except any that an order of spins or orbitals brings, so the crystal may be unstable against one.", "The values with spin–orbit coupling rest on a further run, with no atom moved. All the others leave it out.", "The hull is built from a list of measured and predicted phases of these elements, in the same method. Most of those were relaxed by a learned potential and then loosely by DFT, which in a few left the potential's cell as it was.", "In our tests the cohesive energies of 22 transition metals missed by 0.4 eV per atom on average, and a compound carries its elements' errors in proportion.", "The states at the Fermi level are averaged over about 0.1 eV.", "The formation energy is relative to ω-Ti (lower in r²SCAN than its usual form), bcc Mo and grey Sn.", "r²SCAN puts grey tin, the reference for Sn, about 0.1 eV per atom too far below white tin, the metal (against the real difference in Mehl et al., arXiv:2010.07168). So a metal's formation energy can be about 0.1 eV too high for each Sn atom, as our fit to measured intermetallics also finds, with a wide scatter. That changes its energy above the hull only where elemental Sn is a competing phase."], "values": {"formation_energy_eV_per_atom": -0.372, "energy_above_hull_meV_per_atom": 0, "cohesive_energy_eV_per_atom": 4.94, "band_gap_eV": 0.0, "states_at_fermi_level_per_eV_per_atom": 0.34, "unenhanced_sommerfeld_coefficient_mJ_per_K2_per_mol_of_atoms": 0.8, "density_g_per_cm3": 7.52, "volume_Å3_per_atom": 17.13, "magnetic_order": "none", "formation_energy_with_spin_orbit_eV_per_atom": -0.371, "band_gap_with_spin_orbit_eV": 0.0, "states_at_fermi_level_with_spin_orbit_per_eV_per_atom": 0.34, "dimensions_of_bonding": 3, "is_polar": false, "nearest_neighbours_Å": {"Ti–Mo": 2.71, "Ti–Sn": 2.76}, "neighbours": {"Ti": "4 Mo (1 at 2.71, 2 at 2.76 and 1 at 2.99 Å), 4 Sn (1 at 2.76, 2 at 2.85 and 1 at 2.93 Å) and 4 Ti (1 at 3.02, 2 at 3.07 and 1 at 3.25 Å)", "Mo": "8 Ti (2 at 2.71, 4 at 2.76 and 2 at 2.99 Å), 4 Sn (2 at 3.11 and 2 at 3.14 Å) and 2 Mo at 3.37 Å", "Sn": "8 Ti (2 at 2.76, 4 at 2.85 and 2 at 2.93 Å) and 4 Mo (2 at 3.11 and 2 at 3.14 Å) [distorted anticuboctahedron]"}, "shortest_distances_of_other_pairs_Å": {"Sn–Sn": 3.67}, "lowest_mixture_of_other_formulas": [{"formula": "Ti5Sn3", "space_group": "P6_3/mcm", "share_of_atoms": 0.5, "formation_energy_eV_per_atom": -0.388, "structure_is_from": "the Materials Project"}, {"formula": "TiMo4", "space_group": "R-3m", "share_of_atoms": 0.312, "formation_energy_eV_per_atom": -0.137, "structure_is_from": "OQMD"}, {"formula": "Ti2Sn", "space_group": "P6_3/mmc", "share_of_atoms": 0.188, "formation_energy_eV_per_atom": -0.382, "structure_is_from": "the Materials Project"}], "energy_above_that_mixture_meV_per_atom": -64}, "structure": {"cell": {"a": 6.262, "b": 9.515, "c": 4.601}, "sites": [["Ti", "8g", 0.2408, 0.1065, 0.25], ["Mo", "4c", 0, 0.8702, 0.25], ["Sn", "4c", 0, 0.3497, 0.25]], "relaxed_in": "r²SCAN", "before_relaxation": {"source": "a guess, made by putting other elements into another crystal's structure, and relaxing or resizing it with learned potentials", "space_group": "Cmcm", "cell": {"a": 6.258, "b": 9.509, "c": 4.607}, "sites": [["Ti", "8g", 0.2441, 0.1058, 0.25], ["Mo", "4c", 0, 0.8702, 0.25], ["Sn", "4c", 0, 0.3494, 0.25]]}}, "notes_on_the_results": {"notes": ["An estimate puts this formula's other structure higher. It rests on a stored DFT result in ABINIT's r²SCAN, shifted by a fit to the scale of our DFT code's r²SCAN. Only the shift depends on a structure that a learned potential relaxed. The nearest is in space group P4/mmm, and is estimated to lie about 35 meV per atom higher.", "The relaxed crystal is itself among the listed phases, one built by analogy with a form of Ti₂NbSn.", "No lower state came from starting with parallel spins."]}, "run_times": {"relaxation_and_ground_state": ["The learned potential PET-MAD, first guess at the structure, which DFT may not use (8 atoms): 15 s on 4 vCPUs (AMD EPYC).", "Our DFT code, r²SCAN single point, 5 runs (8 atoms): from 10 s (240 k-points, light settings) to 22 s (672 k-points) on 4 vCPUs (AMD EPYC), summing to 79 s.", "Our DFT code, r²SCAN relaxation (8 atoms, 256 k-points, 6 steps): 12 s on 16 vCPUs (AMD EPYC).", "Our DFT code, r²SCAN single point with band energies (8 atoms, 320 k-points, bands at 272 k-points): 10 s on 16 vCPUs (AMD EPYC).", "Our DFT code, r²SCAN single point with density of states (8 atoms, 175 k-points, 1,400-point k-mesh for the density of states): 8 s on 16 vCPUs (AMD EPYC).", "Our DFT code, r²SCAN+SOC single point with density of states (8 atoms, 175 k-points, 1,400-point k-mesh for the density of states): 34 s on 16 vCPUs (AMD EPYC).", "Together these used 23 vCPU-minutes."]}}